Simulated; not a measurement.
{"formula": "La2CoFeO6", "space_group": "Fm-3m", "property": "magnetic ordering temperature, exchange couplings and magnons", "method": {"name": "r²SCAN+U (U = 2.3 eV on Co and 2.5 eV on Fe) fit to collinear orders' energies, with a classical Monte Carlo", "program": "The DFT code and UppASD 6.0.2", "known_error": "On oxides and fluorides with a U it was mostly too low, and came within a quarter of the measured ordering temperature for 7 of 9 in our first test but only 1 of 11 in a second, where it gave 0.1 to 2 times the measured one, and it was far too high for a ferromagnetic iodide."}, "notes": ["The couplings are from the energies of collinear orders, with the relaxed crystal held. 10 runs were made, in cells of up to 40 atoms. The k-meshes have 24 to 49 points.", "The magnons are from linear spin-wave theory without anisotropy.", "The Curie–Weiss temperature is much rougher than an ordering temperature, and can have the wrong sign where couplings compete.", "A coupling's neighbours are the number of such pairs that an atom of its first site has, on average.", "With the same couplings, quantum spins S would have mean-field and Curie–Weiss temperatures (S + 1)/S times as large as these classical ones.", "With a U the couplings and magnons may still be too strong. Classical spins order too low, which can hide that in the temperature.", "The remaining notes are on the crystal's structure and ground state.", "In our tests on oxides, the gap in r²SCAN with a U missed measured ones by 0.5 eV on average, and was about as often too wide as too narrow.", "r²SCAN+U can choose the wrong magnetic order, or give one to a crystal that really has none."], "caution": "Some of these results are doubtful; see the notes after them.", "values": {"neel_temperature_K": 57, "mean_field_temperature_K": 94, "curie_weiss_temperature_K": 44, "model_keeps_the_order": true, "magnon_bandwidth_meV": 13, "fastest_magnon_speed_km_per_s": 3.9, "slowest_magnon_speed_km_per_s": 1.7, "mean_spins_with_what_they_induce_μB": {"Fe": 5.0}, "chief_couplings": [{"pair": "Fe–Fe", "distance_Å": 5.44, "neighbours": 12, "spins": "half opposed", "J_meV": 2.95}, {"pair": "Fe–Fe", "distance_Å": 7.7, "neighbours": 6, "spins": "opposed", "J_meV": -4.03}]}, "structure": {"cell": {"a": 7.695}, "sites": [["La", "8c", 0.25, 0.25, 0.25], ["Co", "4a", 0, 0, 0], ["Fe", "4b", 0.5, 0.5, 0.5], ["O", "24e", 0.2455, 0, 0]], "relaxed_in": "r²SCAN+U (U = 2.3 eV on Co and 2.5 eV on Fe)", "starting_structure": "a calculated one from the Open Quantum Materials Database"}, "ground_state": {"method": "r²SCAN+U", "program": "dft", "energy_above_hull_meV_per_atom": 31, "magnetic_order": "antiferromagnetic"}, "notes_on_the_results": {"notes": ["They are fitted to E = −Σ J e·e over pairs of unit vectors, so a positive J favours parallel spins. There are 2 couplings, out to 7.7 Å, which take in those of longer bonds. The fit misses the energies by 0.17 meV per spin, where those energies span 30 meV per spin.", "All of one atom's couplings add up to: Fe +24.2 meV. In such a sum each counts as positive where it favours this order. In the model, parallel spins lie 6.5 meV per spin above this order, with the structure held.", "In the model this order is stable against every small turn, so no spiral, canting or other order lies lower.", "Couplings that oppose this order cancel 42% of those that favour it. The Monte Carlo's figure is sensitive to errors in that share.", "The remaining notes are on the crystal's structure and ground state.", "The crystal lies 31 meV per atom above another structure of this formula, one from the Materials Project in space group P2_1/c."]}, "run_times": {"this_property": ["r²SCAN+U single point, 6 runs (spin-polarised): from 10 s (20 atoms, 49 k-points) to 45 s (40 atoms, 3×3×3 k-mesh) on 4 vCPUs, summing to 2.4 min.", "r²SCAN+U single point, 4 runs (40 atoms, 24 k-points, spin-polarised): 8 to 24 s each on 16 vCPUs (AMD EPYC), summing to 53 s.", "UppASD, classical Heisenberg Monte Carlo temperature scan with the model's ground state and spin waves (2 spins and 18 couplings per cell, supercells of some thousands of spins): 16 s on 16 vCPUs (Intel Xeon).", "Together these used 28 vCPU-minutes."]}}